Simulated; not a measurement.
{"formula": "Li2Mo3S4", "space_group": "P1", "property": "relaxed structure and formation energy", "method": {"name": "r²SCAN", "program": "dft", "known_error": "On compounds other than oxides and halides in our tests, it missed measured formation enthalpies by 0.06 eV per atom and volumes by 1.6% on average. Its competing phases and elements may have used any of our builds. Put on one zero, their energies agreed within 0.13 meV per atom in nine of ten, but about one magnetic run in fifty ended in another state."}, "notes": ["A learned potential took the relaxation's first steps, and DFT finished it. No distortion of lower symmetry was looked for, except any that an order of spins or orbitals brings, so the crystal may be unstable against one.", "The hull is built from a list of measured and predicted phases of these elements, in the same method. Most of those were relaxed by a learned potential and then loosely by DFT, which in a few left the potential's cell as it was.", "In our tests the cohesive energies of 22 transition metals missed by 0.4 eV per atom on average, and a compound carries its elements' errors in proportion.", "A label such as Li1 counts that element's sites, in the structure's order.", "The formation energy is relative to bcc Li, bcc Mo and orthorhombic S₈.", "Our list of phases has no other structure of this formula, so none was compared.", "The gap in r²SCAN is typically 20 to 30% too narrow, by our tests."], "values": {"formation_energy_eV_per_atom": -1.083, "energy_above_hull_meV_per_atom": 0, "cohesive_energy_eV_per_atom": 4.62, "band_gap_eV": 1.58, "gap_is_direct": false, "least_direct_gap_eV": 1.69, "density_g_per_cm3": 4.81, "volume_Å3_per_atom": 16.48, "magnetic_order": "none", "dimensions_of_bonding": 3, "is_polar": true, "nearest_neighbours_Å": {"Li–S": 2.38, "Mo–S": 2.47}, "neighbours": {"Li1": "6 S (4 at 2.38 to 2.57 and 2 at 3.07 to 3.17 Å) and 2 Mo at 3.03 and 3.10 Å [LiS₆ octahedron, uneven bonds, angles 74 to 119°]", "Li2 and Li4": "4 S at 2.41 to 2.50 Å [LiS₄, with angles of 95 to 147°]", "Li3": "4 S at 2.47 to 2.55 Å [LiS₄, with angles of 91, 93, 125 and 128°]", "Mo1, Mo2, Mo3, Mo4, Mo5 and Mo6": "5 S at 2.47 to 2.64 Å and 4 Mo at 2.63 to 2.65 Å", "S1, S3, S6 and S8": "2 Li at 2.38 to 2.52 Å and 4 Mo at 2.47 to 2.63 Å", "S2": "3 Li (1 at 2.43, 1 at 2.51 and 1 at 3.17 Å) and 3 Mo (2 at 2.47 and 1 at 2.50 Å)", "S4": "2 Li at 2.44 and 2.57 Å and 4 Mo at 2.49 to 2.63 Å", "S5": "2 Li at 2.41 and 3.07 Å and 4 Mo at 2.47 to 2.64 Å", "S7": "3 Mo (2 at 2.49 and 1 at 2.50 Å) and 3 Li (1 at 2.50 and 2 at 2.55 Å)"}, "shortest_distances_of_other_pairs_Å": {"Li–Li": 3.27}, "lowest_mixture_of_other_formulas": [{"formula": "Li7Mo12S16", "space_group": "P1", "share_of_atoms": 0.933, "formation_energy_eV_per_atom": -1.054, "structure_is_from": "the Materials Project"}, {"formula": "Li2S", "space_group": "Fm-3m", "share_of_atoms": 0.053, "formation_energy_eV_per_atom": -1.511, "structure_is_from": "the Materials Project"}, {"formula": "Mo", "share_of_atoms": 0.013}], "energy_above_that_mixture_meV_per_atom": -18}, "structure": {"cell": {"a": 6.683, "b": 6.694, "c": 6.708, "alpha": 94.84, "beta": 95.37, "gamma": 94.25}, "sites": [["Li", "1a", 0, 0, 0], ["Li", "1a", 0.01, 0.4006, 0.3883], ["Li", "1a", 0.0663, 0.4918, 0.8783], ["Li", "1a", 0.5801, 0.4167, 0.0427], ["Mo", "1a", 0.2208, 0.9799, 0.4245], ["Mo", "1a", 0.3982, 0.6716, 0.5581], ["Mo", "1a", 0.4386, 0.0219, 0.7763], ["Mo", "1a", 0.5289, 0.8465, 0.2507], ["Mo", "1a", 0.5716, 0.1975, 0.4706], ["Mo", "1a", 0.7473, 0.8875, 0.6026], ["S", "1a", 0.1138, 0.8108, 0.7203], ["S", "1a", 0.1976, 0.652, 0.2221], ["S", "1a", 0.272, 0.3075, 0.6374], ["S", "1a", 0.3572, 0.1451, 0.1408], ["S", "1a", 0.6105, 0.7257, 0.8844], ["S", "1a", 0.696, 0.5617, 0.393], ["S", "1a", 0.7735, 0.2208, 0.8036], ["S", "1a", 0.8532, 0.0555, 0.3073]], "relaxed_in": "r²SCAN", "before_relaxation": {"source": "a calculated one from the Alexandria database", "space_group": "P1", "cell": {"a": 6.696, "b": 6.705, "c": 6.719, "alpha": 94.63, "beta": 95.41, "gamma": 94.24}, "sites": [["Li", "1a", 0, 0, 0], ["Li", "1a", 0.0128, 0.4062, 0.3904], ["Li", "1a", 0.0699, 0.4932, 0.88], ["Li", "1a", 0.5825, 0.4205, 0.0438], ["Mo", "1a", 0.2183, 0.9853, 0.424], ["Mo", "1a", 0.3999, 0.6728, 0.558], ["Mo", "1a", 0.4402, 0.0267, 0.7802], ["Mo", "1a", 0.5303, 0.852, 0.2464], ["Mo", "1a", 0.573, 0.2068, 0.4699], ["Mo", "1a", 0.7527, 0.8928, 0.6025], ["S", "1a", 0.1178, 0.8134, 0.7211], ["S", "1a", 0.1995, 0.6583, 0.2221], ["S", "1a", 0.273, 0.3098, 0.6392], ["S", "1a", 0.3563, 0.1519, 0.1424], ["S", "1a", 0.6141, 0.7291, 0.8823], ["S", "1a", 0.6989, 0.5698, 0.3917], ["S", "1a", 0.7748, 0.2253, 0.8022], ["S", "1a", 0.852, 0.063, 0.3057]]}}, "notes_on_the_results": {"notes": ["Through its 6 S, Li1 shares faces with 2 Mo, edges with 1 Li and 4 Mo, and corners with 6 Li (Li–S–Li 86 to 132°) and 8 Mo. Through their 4 S, Li2 and Li4 each share edges with 3 Mo, and corners with 5 Li (Li–S–Li 82 to 132°) and 9 Mo. Through its 4 S, Li3 shares edges with 1 Li and 1 Mo, and corners with 4 Li (Li–S–Li 82 to 93°) and 12 Mo. Through its 5 S, each Mo shares a face with 0 to 1 Li, edges with 0 to 3 Li and 5 Mo, and corners with 5 to 8 Li and 4 Mo (Mo–S–Mo 132 to 136°).", "No moments survive from a start with parallel spins.", "The band gap is indirect, from a point near k = (0.31, 0.17, 0.1) to a point near k = (−0.13, 0.47, 0.2). The least direct gap lies at a point near k = (−0.07, 0.47, 0.17). Here k is in the reciprocal axes of the conventional cell."]}, "run_times": {"relaxation_and_ground_state": ["The learned potential PET-MAD, first guess at the structure, which DFT may not use (18 atoms): 16 s on 4 vCPUs (Intel Xeon).", "r²SCAN single point, 2 runs (18 atoms): 10 s (128 k-points) and 11 s (36 k-points, spin-polarised) on 16 vCPUs (AMD EPYC).", "r²SCAN relaxation (18 atoms, 36 k-points, 6 steps): 11 s on 16 vCPUs (Intel Xeon).", "r²SCAN single point with band energies, 3 runs (18 atoms, 36 k-points): from 14 s (bands at 60 k-points) to 19 s (bands at 105 k-points) on 16 vCPUs (AMD EPYC), summing to 50 s.", "r²SCAN single point with band energies (18 atoms, 36 k-points, bands at 15 k-points): 19 s on 4 vCPUs (AMD EPYC).", "Together these used 24 vCPU-minutes."]}}